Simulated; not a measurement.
{"formula": "La2Au2Zn", "space_group": "P4/mbm", "property": "plasma frequency and Fermi velocity", "method": {"name": "r²SCAN", "program": "The DFT code and BoltzTraP2 26.3.1", "known_error": "In our tests on 28 metals, its plasma frequencies missed the measured ones by 13% in the median and were mostly too high, most of all in the magnets Fe and FeSn, at 1.7 and 2.6 times the measured."}, "notes": ["BoltzTraP2 interpolated the bands from 540 irreducible k-points. The sums over the Fermi surface are at 300 K, without spin–orbit coupling. The plasma frequency is Drude's, unscreened. All electrons are taken to have one mean free path λ, which isn't calculated. Correlations that make electrons heavier are left out."], "values": {"plasma_frequency_eV": 3.87, "rms_fermi_velocity_1e5_m_per_s": 4.28, "resistivity_times_mean_free_path_1e-16_ohm_m2": 15.0, "lowest_plasma_frequency_eV": 3.75, "highest_plasma_frequency_eV": 4.09, "resistivity_times_mean_free_path_along_best_axis_1e-16_ohm_m2": 13.3, "resistivity_times_mean_free_path_along_worst_axis_1e-16_ohm_m2": 16.1}, "structure": {"cell": {"a": 8.032, "c": 4.009}, "sites": [["La", "4g", 0.1755, 0.6755, 0], ["Au", "4h", 0.3721, 0.8721, 0.5], ["Zn", "2b", 0, 0, 0.5]], "relaxed_in": "r²SCAN", "starting_structure": "a calculated one from the Alexandria database"}, "ground_state": {"method": "r²SCAN", "program": "dft", "energy_above_hull_meV_per_atom": 84, "magnetic_order": "none"}, "notes_on_the_results": {"notes": ["The plasma frequency is 3.75 eV in the ab plane and 4.09 along c, with a root mean square of 3.87. On their own k-mesh, these sums have 0.81 states per eV and atom at the Fermi level.", "The resistivity times λ is 16.1 × 10⁻¹⁶ Ω m² in the ab plane and 13.3 along c, with a harmonic mean of 15.0."]}, "run_times": {"this_property": ["r²SCAN single point with band energies (10 atoms, 180 k-points, bands at 42 k-points): 34 s on 4 vCPUs (Intel Xeon).", "r²SCAN single point with band energies, 6 runs (10 atoms, 180 k-points): from 12 s (bands at 90 k-points) to 74 s (bands at 320 k-points) on 16 vCPUs (Intel Xeon), summing to 3.0 min.", "BoltzTraP2, band interpolation and Boltzmann transport, 4 runs (10 atoms, 10 bands): from 5 s (42 irreducible k-points) to 7 s (540 irreducible k-points) on 4 vCPUs (AMD EPYC), summing to 23 s.", "Together these used 52 vCPU-minutes."]}}